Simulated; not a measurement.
{"formula": "Ca6MnO8", "space_group": "Fm-3m", "property": "effective masses", "method": {"name": "r²SCAN+U without spin–orbit coupling or phonons, as the bare bands' conductivity masses, averaged over each edge's carriers at 300 K", "program": "The DFT code and BoltzTraP2 26.3.1", "known_error": "We have no test on magnets, whose masses depend strongly on the functional and the U."}, "notes": ["The distance to the next band is the least at one k-point, among the states within 0.1 eV of the edge.", "The masses are averaged over magnetic domains.", "The moments are held in their order, which a real crystal may have lost at 300 K. Another order, even of nearly the same energy, can halve or double a heavy mass.", "These masses can depend strongly on the U, and with the same U two codes differed by a quarter in one of our tests. Real carriers in such a crystal may hop as small polarons, which are left out.", "The remaining notes are on the crystal's structure and ground state.", "In our tests on oxides, the gap in r²SCAN with a U missed measured ones by 0.5 eV on average, and was about as often too wide as too narrow.", "r²SCAN+U can choose the wrong magnetic order, or give one to a crystal that really has none."], "caution": "Some of these results are doubtful; see the notes after them.", "values": {"electron_mass_mₑ": 1.5, "electron_density_of_states_mass_mₑ": 1.6, "effective_density_of_conduction_states_at_300_K_per_cm3": 5e+19, "distance_to_the_next_conduction_band_of_its_spin_eV": 0.24, "hole_mass_mₑ": 2.7, "hole_density_of_states_mass_mₑ": 2.9, "effective_density_of_valence_states_at_300_K_per_cm3": 1.3e+20, "distance_to_the_next_valence_band_of_its_spin_eV": 0.0}, "structure": {"cell": {"a": 9.379}, "sites": [["Ca", "24d", 0, 0.25, 0.25], ["Mn", "4a", 0, 0, 0], ["O", "8c", 0.25, 0.25, 0.25], ["O", "24e", 0.2106, 0, 0]], "relaxed_in": "r²SCAN+U (U = 1.7 eV on Mn)", "starting_structure": "a calculated one, made by putting other elements into a structure from the Materials Project or the Crystallography Open Database and relaxing it with the learned potential PET-OMat"}, "ground_state": {"method": "r²SCAN+U", "program": "dft", "energy_above_hull_meV_per_atom": 19, "magnetic_order": "antiferromagnetic"}, "notes_on_the_results": {"notes": ["HSE06 puts a band edge in another valley, so the masses may differ from these.", "The magnetic cell is twice as large as the crystal's primitive cell. That folds the bands, so the next band can be the same one, brought from another wavevector."]}, "run_times": {"this_property": ["r²SCAN+U single point with band energies, 5 runs (30 atoms, 108 k-points, spin-polarised): from 31 s (bands at 24 k-points) to 2.0 min (bands at 320 k-points) on 16 vCPUs (AMD EPYC), summing to 6.2 min.", "BoltzTraP2, band interpolation and Boltzmann transport (30 atoms, 28 bands, 249 irreducible k-points): 7 s on 4 vCPUs (Intel Xeon).", "Together these used 1.7 vCPU-hours."]}}